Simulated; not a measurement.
{"formula": "TiSi2", "space_group": "Fddd", "property": "shifts of the vibrations at Γ with pressure", "method": {"name": "harmonic modes at Γ, from force constants by perturbation theory in r²SCAN, in cells with 2% less and more volume, with the shape and atoms relaxed", "program": "The DFT code, with our own scripts for the modes and their slopes", "known_error": "In our only test on a metal, Sb, the slope was nearly twice the measured one, while in 14 insulators without moments, half of 62 measured slopes, all under 10 cm⁻¹ per GPa, were met within 0.4."}, "notes": ["A Grüneisen parameter is −d ln ν/d ln V, and a slope is that times the frequency over the bulk modulus, both at zero pressure and 0 K.", "In our tests, two codes' Grüneisen parameters differed by up to 0.15 for lines above 170 cm⁻¹, and mostly by up to 0.4 for those from 90 to 150, and none under 90 was compared.", "The k-points can move a metal's low modes far: in our tests a denser mesh raised one by half in one metal, and made a large imaginary one real in another.", "The remaining notes are on the crystal's structure and ground state.", "A real form can lie above another if it is made at high pressure or temperature. DFT can also misrank two forms, as r²SCAN puts rutile above anatase, and hcp Co above bcc."], "caution": "Some of these results are doubtful; see the notes after them.", "structure": {"origin_choice": 2, "cell": {"a": 4.779, "b": 8.24, "c": 8.514}, "sites": [["Ti", "8a", 0.125, 0.125, 0.125], ["Si", "16f", 0.125, 0.4624, 0.125]], "relaxed_in": "r²SCAN", "starting_structure": "a measured one from the Crystallography Open Database"}, "values": {"highest_mode_slope_cm-1_per_GPa": 4.8, "highest_mode_gruneisen_parameter": 1.57, "least_gruneisen_parameter_of_modes_from_50_cm-1": 0.74, "modes": [{"frequency_cm-1": 200, "symmetry": "B2g", "allowed_in": "Raman", "gruneisen_parameter": 0.74, "slope_cm-1_per_GPa": 1.0, "kinetic_energy_and_motion": "Si 69%, Ti 31%"}, {"frequency_cm-1": 214, "symmetry": "B1g", "allowed_in": "Raman", "gruneisen_parameter": 1.07, "slope_cm-1_per_GPa": 1.6, "kinetic_energy_and_motion": "Ti 61%, Si 39%"}, {"frequency_cm-1": 252, "symmetry": "Ag", "allowed_in": "Raman", "gruneisen_parameter": 2.57, "slope_cm-1_per_GPa": 4.4, "kinetic_energy_and_motion": "Si 100%; stretches Si–Si and Ti–Si"}, {"frequency_cm-1": 265, "symmetry": "B2g", "allowed_in": "Raman", "gruneisen_parameter": 2.59, "slope_cm-1_per_GPa": 4.7, "kinetic_energy_and_motion": "Ti 69%, Si 31%; stretches Ti–Si"}, {"frequency_cm-1": 269, "symmetry": "B3g", "allowed_in": "Raman", "gruneisen_parameter": 1.41, "slope_cm-1_per_GPa": 2.6, "kinetic_energy_and_motion": "Si 52%, Ti 48%; stretches Si–Si"}, {"frequency_cm-1": 291, "symmetry": "B3g", "allowed_in": "Raman", "gruneisen_parameter": 1.66, "slope_cm-1_per_GPa": 3.3, "kinetic_energy_and_motion": "Si 76%, Ti 24%; stretches Ti–Si"}, {"frequency_cm-1": 342, "symmetry": "B1g", "allowed_in": "Raman", "gruneisen_parameter": 1.91, "slope_cm-1_per_GPa": 4.5, "kinetic_energy_and_motion": "Si 90%; stretches Si–Si"}, {"frequency_cm-1": 391, "symmetry": "B3g", "allowed_in": "Raman", "gruneisen_parameter": 1.62, "slope_cm-1_per_GPa": 4.3, "kinetic_energy_and_motion": "Si 72%, Ti 28%"}, {"frequency_cm-1": 414, "symmetry": "B1u", "allowed_in": "infrared", "gruneisen_parameter": 1.56, "slope_cm-1_per_GPa": 4.4, "kinetic_energy_and_motion": "Si 57%, Ti 43%; stretches Ti–Si"}, {"frequency_cm-1": 444, "symmetry": "B1g", "allowed_in": "Raman", "gruneisen_parameter": 1.57, "slope_cm-1_per_GPa": 4.8, "kinetic_energy_and_motion": "Si 71%, Ti 29%; stretches Ti–Si"}], "other_modes_as_cm-1_and_gruneisen_parameter": [[197, 1.17], [235, 1.9], [306, 1.72], [309, 1.96], [381, 1.56]], "bulk_modulus_GPa": 147, "percent_change_of_axes_for_1_percent_of_volume": {"a": 0.34, "b": 0.41, "c": 0.25}}, "measured": ["Measured: bulk modulus 148.9 GPa (single crystal, Hill average of Nakamura's measured elastic constants)."], "ground_state": {"method": "r²SCAN", "program": "dft", "energy_above_hull_meV_per_atom": 23, "magnetic_order": "none"}, "notes_on_the_results": {"notes": ["If it's really a metal, free electrons largely hide the infrared lines.", "A separate calculation of its harmonic spectrum, by frozen waves, found no imaginary mode at its own wavevectors.", "The remaining notes are on the crystal's structure and ground state.", "The crystal lies 23 meV per atom above another structure of this formula, one from the Materials Project in space group Cmcm."]}, "run_times": {"this_property": ["r²SCAN relaxation in a fixed cell, 6 runs (6 atoms, 1,080 k-points): from 3 s (1 step) to 22 s (3 steps) on 16 vCPUs, summing to 58 s.", "r²SCAN DFPT Γ-point phonons with their ground state, 3 runs (6 atoms, 1,080 k-points): 76 s to 2.0 min each on 16 vCPUs, summing to 5.3 min.", "Together these used 1.7 vCPU-hours."]}}